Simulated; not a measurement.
{"formula": "SrPt5Si2", "space_group": "Immm", "property": "orbital make-up of the electronic states", "method": {"name": "r²SCAN, with Löwdin's projections of the states", "program": "our DFT code", "known_error": "In our tests on 61 crystals, our DFT code and VASP agreed within 0.05 eV on a centre and 1 point on a share nine times in ten, but another choice of orbitals often changes a share by 10 to 60% of itself, and typically moves a centre by 0.1 eV, or by 0.3 for an early metal's d and 0.7 for a metal's p."}, "notes": ["Our DFT code projects the states on free atoms' orbitals, made orthogonal by Löwdin's method, and our own script averages over energy, so counts and shares are approximate.", "A shell's centre is the mean energy of the middle 80% of its filled states, over all its element's atoms, and its marks are the means around their 10% and 90% points. Its count includes its share of the bonds, so a formally empty shell has one too.", "Energies are from the Fermi level, and states are counted down to −12 eV, or −17 for Si 3p. A shell may have gaps between its marks, so its centre is a mean and needn't be a level. Weight in a distant band can pull a mark far out, and the centre too.", "Densities of states are of both spins, and are converged to about 5%, except beside narrow peaks and in dips. Those at the Fermi level are averaged over about 0.1 eV, so beside a steep edge they take in its tail.", "The rest of the states lies in shells that aren't named, such as most elements' outer s, or in no orbital, as between the atoms. Most metals' empty p shells aren't projected on, so their neighbours' counts and shares take in part of that weight.", "The empty d shell of Sr is projected on for the shares, and not for the counts.", "The d shell of Sr is wide enough to take in part of the neighbours' states, so its weight at the Fermi level can be too high.", "These states are calculated without spin–orbit coupling, which would split Pt 5d."], "structure": {"cell": {"a": 3.939, "b": 7.023, "c": 9.865}, "sites": [["Sr", "2a", 0, 0, 0], ["Pt", "2d", 0.5, 0, 0.5], ["Pt", "8l", 0, 0.1972, 0.3466], ["Si", "4j", 0.5, 0, 0.2583]], "relaxed_in": "r²SCAN", "starting_structure": "a calculated one from the Alexandria database"}, "values": {"filled_shells": {"Pt 5d": {"electrons_per_atom": 9.1, "centre_eV": -3.89, "lower_mark_eV": -6.4, "upper_mark_eV": -1.8}, "Si 3p": {"electrons_per_atom": 2.9, "centre_eV": -5.03, "lower_mark_eV": -7.5, "upper_mark_eV": -1.0}}, "states_at_the_fermi_level_per_eV_per_atom": 0.31, "mean_states_per_eV_per_atom_in_ranges_from_the_fermi_level": {"−1.5 to 0 eV": 0.37, "−0.3 to 0 eV": 0.32, "0 to 0.3 eV": 0.35, "0 to 1.5 eV": 0.4}, "shares_at_the_fermi_level_percent": {"Pt 5d": 43, "Si 3p": 25, "Sr 4d": 16, "the rest": 16}, "states_at_the_fermi_level_per_eV_per_atom_of_its_element": {"Sr 4d": 0.39, "Pt 5d": 0.21, "Si 3p": 0.31}}, "ground_state": {"method": "r²SCAN", "program": "our DFT code", "energy_above_hull_meV_per_atom": 4, "magnetic_order": "none"}, "notes_on_the_results": {"notes": ["Within 1.5 eV of the Fermi level the density of states, per eV and atom and averaged over about 0.1 eV, is highest (0.50) at +0.75 eV. Within 1.5 eV of the Fermi level it is lowest (0.31) at −0.05 eV."]}, "run_times": {"this_property": ["Our DFT code, r²SCAN single point with density of states, 2 runs (8 atoms, 10×10×10 k-mesh, 19×19×19 k-mesh for the density of states): 48 to 56 s each on 16 vCPUs (AMD EPYC).", "Of these, the runs added for the analysis of the shells (methods run: r²SCAN) used 13 vCPU-minutes.", "Of these, the runs added for the analysis of the Fermi level (methods run: r²SCAN) used 15 vCPU-minutes.", "A calculation may also rest on runs that weren't added for it."]}}